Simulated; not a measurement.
{"formula": "Au2ZnSn", "space_group": "P2_1/m", "property": "electric field gradients and quadrupole couplings", "method": {"name": "r²SCAN", "program": "our DFT code", "known_error": "These runs use's own PAW data, which differ from the ground state's."}, "notes": ["The gradients are for atoms at rest. Vzz is the tensor's principal value of largest size. A coupling is the size of eQVzz/h, for the isotope's tabulated quadrupole moment Q (Stone, IAEA, INDC(NDS)-0833, 2021). A site's number counts its element's sites in the structure's order.", "Spin–orbit coupling is left out, which can move the gradients at and beside Au and Sn. In our tests it moved some heavy elements' by next to nothing, and Bi's in Bi₂Se₃ by over half."], "caution": "Some of these results are doubtful; see the notes after them.", "structure": {"cell": {"a": 5.53, "b": 3.86, "c": 7.564, "beta": 107.68}, "sites": [["Au", "2e", 0.0673, 0.25, 0.3722], ["Au", "2e", 0.6636, 0.25, 0.7981], ["Zn", "2e", 0.6134, 0.25, 0.4199], ["Sn", "2e", 0.2198, 0.25, 0.8962]], "relaxed_in": "r²SCAN", "starting_structure": "a calculated one from the Alexandria database"}, "values": {"sites": {"Au1": {"Vzz_1e21_V_per_m2": -8.91, "asymmetry": 0.51, "Vzz_axis": "towards a neighbouring Zn", "isotope": "197Au", "quadrupole_coupling_size_MHz": 118, "highest_NQR_line_MHz": 61.4}, "Au2": {"Vzz_1e21_V_per_m2": -9.28, "asymmetry": 0.01, "Vzz_axis": "at 86° to its shortest bond (to Zn)", "isotope": "197Au", "quadrupole_coupling_size_MHz": 123, "highest_NQR_line_MHz": 61.4}, "Zn": {"Vzz_1e21_V_per_m2": -2.65, "asymmetry": 0.39, "isotope": "67Zn", "quadrupole_coupling_size_MHz": 7.81, "highest_NQR_line_MHz": 2.28}, "Sn": {"Vzz_1e21_V_per_m2": -6.84, "asymmetry": 0.21}}}, "ground_state": {"method": "r²SCAN", "program": "our DFT code", "energy_above_hull_meV_per_atom": 60, "magnetic_order": "none"}, "repeats": [{"of": "a calculation of field gradients", "report": ["Electric field gradients at Au, by VASP in r²SCAN, for the crystal at rest. Vzz is the tensor's principal value of largest size, in 10²¹ V/m², and η its asymmetry. C_Q is the size of eQVzz/h, for ¹⁹⁷Au, which has spin 3/2 and Q = +547 mb. Every atom is held where it was in our DFT code's calculation of the field gradients.", "Au1: Vzz = −10.0 towards a neighbouring Zn and η = 0.56, so ¹⁹⁷Au has C_Q = 132 MHz and its NQR line at 69.6 MHz.", "Au2: Vzz = −10.3 at 86° to its shortest bond (to Zn) and η = 0.15, so ¹⁹⁷Au has C_Q = 136 MHz and its NQR line at 68.4 MHz.", "Of these sites Au2 counts, since its gradient is the largest, but for the NQR line, which is highest at Au1.", "Vzz at other sites: Zn −2.30, Sn −6.29.", "Spin–orbit coupling is left out, which can move the gradients at and beside Au and Sn.", "The number of sites follows from the structure, which the repeat holds, so it isn't checked.", "In our repeats of about 150 crystals, VASP's gradients of over 10²¹ V/m² at Os to Hg differed in size from those of our DFT code by a median 19%, and were the larger four times in five."]}], "notes_on_the_results": {"notes": ["By Löwdin's projections in our DFT code, Au1's d orbitals hold 9.74 electrons, and dxy + dx²−y² − (dxz + dyz)/2 − dz² is −0.01, with z along the axis of Vzz; Au2's d orbitals hold 9.69 electrons, and dxy + dx²−y² − (dxz + dyz)/2 − dz² is +0.03, with z along the axis of Vzz. These counts move charge from anions to cations, so they compare only between sites with like neighbours, and to about 0.03 electron. A positive imbalance makes Vzz more positive, but uneven p orbitals, which aren't counted, often outweigh it.", "The gradient at Au1 and Au2 is less sure than the known error says. Those of linear gold(I) were 11 to 38% too small, and those of square-planar gold(III) up to 1.9 mm/s off, most of all where the measured one is near zero.", "At Zn and Sn, a coarser mesh of k-points may change the gradient by up to a quarter, or by 0.04 × 10²¹ V/m² where it is small."]}, "run_times": {"this_property": ["Our DFT code, r²SCAN single point with electric field gradients (8 atoms, 2,574 k-points): 63 s on 16 vCPUs (Intel Xeon).", "Our DFT code, r²SCAN single point with electric field gradients on a coarser k-mesh as a check (8 atoms, 1,188 k-points): 2.5 min on 4 vCPUs (Intel Xeon).", "Our DFT code, r²SCAN single point (8 atoms, 560 k-points): 16 s on 16 vCPUs (AMD EPYC).", "Together these used 31 vCPU-minutes."]}}